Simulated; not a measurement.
{"formula": "BiOBr", "space_group": "P4/nmm", "property": "the electronic and static permittivities, Born charges and optical vibrations at Γ", "method": {"name": "the dielectric response, starting from the crystal as relaxed in r²SCANh", "program": "our DFT code", "run_in": "r²SCANh", "by_quantity": ["birefringence: r²SCANh, of the electrons alone, at long wavelengths; in size", "refractive index: r²SCANh, of the electrons alone, at long wavelengths"], "in_general": "Perturbation theory gives the electronic permittivity and, except in most magnets, the Born charges. Where it can't take the ground state's functional, another stands in. Harmonic vibrations give the ions' part. Against measurements, r²SCAN's electronic permittivity was typically 5% off (HSE06's 2%), at worst 31% high or 66% low, and the top frequency 3%. Across 120 crystals, r²SCAN's static permittivity was typically 4% off below 20, and 21% above. Our DFT code gives the electrons' response and force constants. A repeat uses VASP. Our own scripts take slopes where runs give only forces or Berry phases, impose symmetry and sum rules, find the modes, and apply Gonze and Lee's formulas.", "caveats": ["Our DFT code calculated the response to a field and the vibrations at Γ by perturbation theory in r²SCANh, for the relaxed crystal. The field's k-mesh was a little too coarse. So the response is corrected by two thirds of the change that r²SCAN shows from that mesh to a converged one, since HSE06's electronic permittivity changed by about that share in our tests.", "Those differ slightly, which adds to the error of any difference between the runs, and can by itself fail a check."]}, "structure": {"origin_choice": 2, "cell": {"a": 3.914, "c": 8.534}, "sites": [["Bi", "2c", 0.25, 0.25, 0.1454], ["O", "2a", 0.75, 0.25, 0], ["Br", "2c", 0.25, 0.25, 0.6695]], "relaxed_in": "r²SCANh", "starting_structure": "a measured one from the Crystallography Open Database"}, "values": {"electronic_permittivity": 5.45, "static_permittivity": 55.4, "refractive_index": 2.335, "birefringence": 0.404, "lowest_optical_vibration_at_Γ_in_cm⁻¹": 53, "highest_vibration_at_Γ_without_the_longitudinal_shift_in_cm⁻¹": 487, "highest_vibration_at_Γ_with_the_longitudinal_shift_in_cm⁻¹": 536}, "notes_on_the_results": {"notes": ["Our DFT code calculated the response to a field and the vibrations at Γ by perturbation theory in r²SCANh, for the relaxed crystal. The field's k-mesh was a little too coarse. So the response is corrected by two thirds of the change that r²SCAN shows from that mesh to a converged one, since HSE06's electronic permittivity changed by about that share in our tests. Uncorrected, its mean is 5.37.", "Electronic permittivity ε∞, with the ions held: 6.06 in the plane of a and b and 4.24 along c, with a mean of 5.45. Well below the gap and above the vibrations, the mean gives a refractive index of 2.335, and the birefringence is 0.404, with the lower index for a field along c.", "Born charges in e, as means over directions: Bi +4.79 (principal values +3.04, +5.67 and +5.67), O −3.05 (principal values −3.57, −3.57 and −2.01), Br −1.75 (principal values −2.11, −2.11 and −1.03).", "Static permittivity, with the ions free and the cell held: 79.6 in the plane of a and b and 7.12 along c, with a mean of 55.4. Of the 50.0 that the ions add to the mean, 43.5 comes from the vibration at 53 cm⁻¹ (kinetic energy 70% Br and 29% Bi) and 5.49 from that at 264 cm⁻¹ (94% O). The polar vibrations' mean frequency, weighted by what each adds and taken over inverse squares, is 56 cm⁻¹.", "Optical vibrations at Γ, without the longitudinal shift, in cm⁻¹: 53* (×2), 61 (×2), 80 (×2), 108, 108*, 167, 264* (×2), 389, 435 (×2), 487*. Those marked * are infrared-active. The lowest one's kinetic energy is 70% Br and 29% Bi, and the highest one's 94% O. With the field that a long polar wave brings, the highest frequency in any direction is 536 cm⁻¹."]}, "run_times": {"this_calculation": ["Our DFT code, r²SCANh DFPT Γ-point phonons with their ground state (6 atoms, 128 k-points): 3.1 min on 32 vCPUs (Intel Xeon).", "Our DFT code, r²SCANh single point (6 atoms, 32 k-points): 6 s on 16 vCPUs (Intel Xeon).", "Our DFT code, r²SCANh DFPT permittivity and Born charges with their ground state (6 atoms, 32 k-points): 56 s on 16 vCPUs (Intel Xeon).", "Our DFT code, r²SCAN DFPT permittivity and Born charges with their ground state (6 atoms, 32 k-points): 13 s on 4 vCPUs (AMD EPYC).", "Our DFT code, r²SCAN DFPT permittivity and Born charges with their ground state (6 atoms, 128 k-points, 128-point k-mesh for the density and further k-points of its own for the field's response): 10 s on 4 vCPUs (AMD EPYC).", "Together these used 2.0 vCPU-hours."]}}